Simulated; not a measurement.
{"formula": "BaTi2F10", "space_group": "C2/c", "property": "point defect", "of": {"defect": "F vacancy", "site": ["F", "8f", 0.0814, 0.3607, 0.552]}, "method": {"name": "HSE06 supercell at one k-point, with the atoms held where r²SCAN left them after a search in PBEsol, and corrected for its size", "program": "VASP 6.6.1, with our DFT code for the band gap and the permittivities, and pydefect 0.10.1 for the correction", "known_error": "Seven anion vacancies' levels were 0.5 eV from measured ones on average."}, "notes": ["The remaining notes are on the crystal's structure and ground state.", "The gap of a halide in r²SCAN is typically 25 to 35% too narrow, by our tests."], "caution": "Some of these results are doubtful; see the notes after them.", "structure": {"cell": {"a": 6.016, "b": 14.763, "c": 8.387, "beta": 107.08}, "sites": [["Ba", "4e", 0, 0.0763, 0.25], ["Ti", "8f", 0.1936, 0.343, 0.1061], ["F", "4e", 0, 0.294, 0.25], ["F", "4e", 0, 0.8026, 0.25], ["F", "8f", 0.0814, 0.3607, 0.552], ["F", "8f", 0.1621, 0.208, 0.0757], ["F", "8f", 0.1835, 0.059, 0.9854], ["F", "8f", 0.2258, 0.4294, 0.2674]], "relaxed_in": "r²SCAN", "starting_structure": "a guess, made by putting other elements into another crystal's structure, and relaxing or resizing it with learned potentials"}, "values": {"host_band_gap_eV": 6.2, "stable_charges": [1, 0], "further_charges_may_be_stable": true, "transition_levels": [{"charges": "+1/0", "above_valence_band_eV": 5.22, "below_conduction_band_eV": 0.98}]}, "ground_state": {"method": "r²SCAN", "program": "our DFT code", "energy_above_hull_meV_per_atom": 32, "magnetic_order": "none"}, "notes_on_the_results": {"notes": ["Charges from +1 to −1 were calculated, in a supercell of 78 atoms whose images lie 10.9 Å apart. There, at one mean-value k-point, away from Γ, VASP relaxed six defect structures with PBEsol, and then, with r²SCAN, the best at each charge that the defect held. A relaxation stops, often at its first step in the second functional, once it is predicted to gain under 4 meV more in the first or 8 meV in the second, and that gain is counted. One that runs out of steps may have up to 50 meV left. The size correction (after Kumagai and Oba) uses a static permittivity of 9.0 to 12.4 by axis. Of three sites it is on the one that is lowest at a charge of +1, by 0.09 and 0.45 eV in PBEsol. Its other charges were started only there, and on another site its levels may differ. Of the six sites that F has, only three were calculated.", "VASP then ran HSE06 on two of the defect's structures and on the perfect cell, with the atoms held. Those are the states that were stable in r²SCAN or might become so, and the hybrid hasn't tested any other charge. The valence-band top is the perfect cell's highest level, moved by r²SCAN's step from its k-point to the true top, and the gap of 6.2 eV is HSE06's by our DFT code.", "As the Fermi level rises through the gap, the defect's charge goes from +1 to 0. (+1/0) lies 5.22 eV above the valence-band top and 0.98 eV below the conduction-band bottom. No negative state was found to be stable in the gap (but no starting structure put a second electron into the first one's distortion).", "Counting from the valence-band top, the study from r²SCAN's energies, in the same gap, has (+1/0) at 4.35 eV. That study's energy at a charge of 0 isn't plain r²SCAN's, whose self-interaction tends to spread a carrier. The trapped electron's energy is taken from its orbital, as calculated in the same structure without that carrier.", "At a charge of +1, one F atom nearby moves 2.8 Å, into the empty site (so that the vacancy is then on that atom's site), and then has 1 Ti at 1.81 Å. At a charge of 0, with one unpaired electron and 94% of the atoms' spin on one Ti, one F atom nearby moves 2.9 Å, into the empty site (so that the vacancy is then on that atom's site), and then has 1 Ti at 1.87 Å and 1 Ba at 2.59 Å, while one other F atom moves 1.7 Å.", "With self-interaction taken out, the study in r²SCAN traps an electron 1.85 eV from the conduction-band bottom, at a charge of 0. Methods can differ by half an eV or more on such a carrier, even on one structure.", "At a charge of +1 and 0 the vacancy has moved from the site that is named to a neighbouring one, which may be of another kind. Only the nearest neighbours are listed, so longer bonds may be left out.", "HSE06 often makes so wide a gap too narrow, by a few tenths of an eV or, in the widest, by over 2 eV, so levels may lie further from one edge or both than is given, and one just inside the true gap may be missed."]}, "run_times": {"this_property": ["Our DFT code, r²SCAN single point (26 atoms, 40 k-points): 16 s on 4 vCPUs (Intel Xeon).", "Our DFT code, HSE06 single point with band energies (26 atoms, 20 k-points, bands at 2 k-points): 2.2 min on 16 vCPUs (Intel Xeon).", "Our DFT code, r²SCAN single point with band energies (26 atoms, 60 k-points, bands at 4 k-points): 6 s on 16 vCPUs (AMD EPYC).", "Our DFT code, r²SCAN DFPT Γ-point phonons, permittivity and Born charges with their ground state (26 atoms, 40 k-points, further k-points of its own for the field's response): 66 s on 16 vCPUs (AMD EPYC).", "pydefect, finite-size charge corrections, 12 runs: 1 to 3 s each on 4 vCPUs (AMD EPYC), summing to 23 s.", "Its runs, timed or not, include those on the perfect crystal, and the semilocal search for the defect's structures."]}}